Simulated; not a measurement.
{"formula": "MgAu8Zn2", "space_group": "C2/m", "property": "electric field gradients and quadrupole couplings", "method": {"name": "r²SCAN", "program": "dft", "known_error": "These runs use's own PAW data, which differ from the ground state's."}, "notes": ["The gradients are for atoms at rest. Vzz is the tensor's principal value of largest size. A coupling is the size of eQVzz/h, for the isotope's tabulated quadrupole moment Q (Stone, IAEA, INDC(NDS)-0833, 2021). A site's number counts its element's sites in the structure's order.", "Spin–orbit coupling is left out, which can move the gradients at and beside Au. In our tests it moved some heavy elements' by next to nothing, and Bi's in Bi₂Se₃ by over half."], "caution": "Some of these results are doubtful; see the notes after them.", "values": {"sites": {"Mg": {"Vzz_1e21_V_per_m2": -0.67, "asymmetry": 0.49, "isotope": "25Mg", "quadrupole_coupling_size_MHz": 3.2, "highest_NQR_line_MHz": 0.922}, "Au1": {"Vzz_1e21_V_per_m2": 8.8, "asymmetry": 0.28, "Vzz_axis": "at 55° to its shortest bond (to Zn)", "isotope": "197Au", "quadrupole_coupling_size_MHz": 116, "highest_NQR_line_MHz": 59.0}, "Au2": {"Vzz_1e21_V_per_m2": 2.86, "asymmetry": 0.3, "Vzz_axis": "along its bonds to Au and Mg", "isotope": "197Au", "quadrupole_coupling_size_MHz": 37.8, "highest_NQR_line_MHz": 19.2}, "Au3": {"Vzz_1e21_V_per_m2": 13.1, "asymmetry": 0.9, "Vzz_axis": "at 51° to its shortest bond (to Zn)", "isotope": "197Au", "quadrupole_coupling_size_MHz": 173, "highest_NQR_line_MHz": 97.4}, "Au4": {"Vzz_1e21_V_per_m2": -5.9, "asymmetry": 0.86, "Vzz_axis": "at 47° to its shortest bond (to Zn)", "isotope": "197Au", "quadrupole_coupling_size_MHz": 78.0, "highest_NQR_line_MHz": 43.5}, "Zn": {"Vzz_1e21_V_per_m2": 2.29, "asymmetry": 0.68, "isotope": "67Zn", "quadrupole_coupling_size_MHz": 6.75, "highest_NQR_line_MHz": 1.88}}}, "structure": {"cell": {"a": 14.537, "b": 4.084, "c": 6.636, "beta": 110.02}, "sites": [["Mg", "2a", 0, 0, 0], ["Au", "4i", 0.1042, 0, 0.4577], ["Au", "4i", 0.1771, 0, 0.9222], ["Au", "4i", 0.3508, 0, 0.7899], ["Au", "4i", 0.46, 0, 0.2687], ["Zn", "4i", 0.283, 0, 0.3439]], "relaxed_in": "r²SCAN", "starting_structure": "a calculated one from the Alexandria database"}, "ground_state": {"method": "r²SCAN", "program": "dft", "energy_above_hull_meV_per_atom": 3, "magnetic_order": "none"}, "notes_on_the_results": {"notes": ["At Au1, a coarser mesh of k-points changes the gradient by 6%.", "At Au2, a coarser mesh of k-points changes the gradient by 19%.", "At Au4, a coarser mesh of k-points changes the gradient by 9%.", "By Löwdin's projections in the DFT code, Au1's d orbitals hold 9.79 electrons, and dxy + dx²−y² − (dxz + dyz)/2 − dz² is −0.01, with z along the axis of Vzz; Au3's d orbitals hold 9.79 electrons, and dxy + dx²−y² − (dxz + dyz)/2 − dz² is −0.02, with z along the axis of Vzz; Au4's d orbitals hold 9.79 electrons, and dxy + dx²−y² − (dxz + dyz)/2 − dz² is +0.02, with z along the axis of Vzz. These counts move charge from anions to cations, so they compare only between sites with like neighbours, and to about 0.03 electron. A positive imbalance makes Vzz more positive, but uneven p orbitals, which aren't counted, often outweigh it.", "The gradient at Au1, Au2, Au3 and Au4 is less sure than the known error says. Those of linear gold(I) were 11 to 38% too small, and those of square-planar gold(III) up to 1.9 mm/s off, most of all where the measured one is near zero.", "At Mg and Zn, a coarser mesh of k-points may change the gradient by up to a quarter, or by 0.04 × 10²¹ V/m² where it is small.", "Where the asymmetry is near 1, Vzz's sign and axis say little."]}, "run_times": {"this_property": ["r²SCAN single point with electric field gradients (11 atoms, 1,024 k-points): 27 s on 16 vCPUs (Intel Xeon).", "r²SCAN single point with electric field gradients on a coarser k-mesh as a check (11 atoms, 512 k-points): 29 s on 4 vCPUs (Intel Xeon).", "r²SCAN single point (11 atoms, 512 k-points): 21 s on 16 vCPUs (AMD EPYC).", "Together these used 15 vCPU-minutes."]}}